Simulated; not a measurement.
{"formula": "Ti2GeC", "space_group": "P6_3/mmc", "property": "the elastic constants, and the bulk, shear and Young's moduli", "method": {"name": "small strains, starting from the crystal as relaxed in vdW-DF3-opt2", "program": "VASP 6.6.1", "run_in": "vdW-DF3-opt2", "as_run": ["VASP strained the relaxed crystal, in vdW-DF3-opt2."], "in_general": "The cell is strained slightly along each independent direction, its atoms are relaxed, and the elastic constants are read from the stresses, in the ground state's own method and magnetic order. The moduli are Hill's means for a dense polycrystal at 0 K. They say how a perfect crystal gives at first, and nothing of when it yields or breaks. Our DFT code, VASP or ABINIT gives the forces and stresses, and our own scripts fit the constants to them. Outside our DFT code they also relax the atoms, and they correct VASP's stress for its cutoff."}, "notes": ["VASP strained the relaxed crystal, in vdW-DF3-opt2."], "values": {"bulk_modulus_in_GPa": 163, "shear_modulus_in_GPa": 111, "Young's_modulus_in_GPa": 271}, "structure": {"cell": {"a": 3.074, "c": 12.894}, "sites": [["Ti", "4f", "1/3", "2/3", 0.5894], ["Ge", "2c", "1/3", "2/3", 0.25], ["C", "2a", 0, 0, 0]], "relaxed_in": "vdW-DF3-opt2", "starting_structure": "a calculated one from the Materials Project"}, "notes_on_the_results": {"notes": ["Elastic constants in GPa (atoms relaxed under strains of about 2%, x along a and y in the plane of a and b): C₁₁ = 296, C₁₂ = 81.0, C₁₃ = 103, C₃₃ = 301, C₄₄ = 124.", "A polycrystal, by Hill's mean: bulk modulus 163 GPa, shear modulus 111 GPa, Young's modulus 271 GPa, Poisson's ratio 0.22."]}, "run_times": {"this_calculation": ["The learned potential PET-OMat, finite-difference Hessian to precondition DFT's relaxation, 4 runs (8 atoms): 10 to 11 s each on 4 vCPUs (AMD EPYC), summing to 41 s.", "VASP, vdW-DF3-opt2 relaxation in a fixed cell for the elastic constants, 4 runs (8 atoms, 2,904 k-points, 3 steps): 8.0 to 68 min each on 16 vCPUs, summing to 2.2 h.", "Together these used 36 vCPU-hours."]}}